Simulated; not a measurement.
{"formula": "YVIr2Sb2", "space_group": "Pmn2_1", "property": "relaxed structure and formation energy", "method": {"name": "r²SCAN", "program": "our DFT code", "known_error": "On compounds other than oxides and halides in our tests, it missed measured formation enthalpies by 0.06 eV per atom and volumes by 1.6% on average. Its competing phases and elements may have used any of our builds. Put on one zero, their energies agreed within 0.13 meV per atom in nine of ten, but about one magnetic run in fifty ended in another state."}, "notes": ["A learned potential took the relaxation's first steps, and DFT finished it. No distortion of lower symmetry was looked for, except any that an order of spins or orbitals brings, so the crystal may be unstable against one.", "The values with spin–orbit coupling rest on a further run, with no atom moved. All the others leave it out. In our tests on six compounds, our DFT code and VASP differed by 0.01 eV per atom on average in the coupling's effect on the formation energy.", "The hull is built from a list of measured and predicted phases of these elements, in the same method. Most of those were relaxed by a learned potential and then loosely by DFT, which in a few left the potential's cell as it was.", "In our tests the cohesive energies of 22 transition metals missed by 0.4 eV per atom on average, and a compound carries its elements' errors in proportion.", "A label such as Ir1 counts that element's sites, in the structure's order.", "Our list of phases has no other structure of this formula, so none was compared."], "caution": "Some of these results are doubtful; see the notes after them.", "values": {"formation_energy_eV_per_atom": -0.762, "energy_above_hull_meV_per_atom": 56, "cohesive_energy_eV_per_atom": 5.45, "band_gap_eV": 0.52, "gap_is_direct": false, "least_direct_gap_eV": 0.88, "density_g_per_cm3": 10.22, "volume_Å3_per_atom": 20.79, "magnetic_order": "none", "formation_energy_with_spin_orbit_eV_per_atom": -0.748, "band_gap_with_spin_orbit_eV": 0.45, "least_direct_gap_with_spin_orbit_eV": 0.81, "dimensions_of_bonding": 3, "is_polar": true, "nearest_neighbours_Å": {"V–Ir": 2.37, "Ir–Sb": 2.6, "Y–Ir": 2.83}, "neighbours": {"Y": "4 Ir (2 at 2.83, 1 at 2.91 and 1 at 2.97 Å) and 6 Sb at 3.11 to 3.19 Å", "V": "4 Ir (1 at 2.37, 1 at 2.55 and 2 at 2.71 Å) and 6 Sb at 3.08 to 3.21 Å", "Ir1": "3 V (1 at 2.55 and 2 at 2.71 Å), 4 Sb (1 at 2.60, 1 at 2.69 and 2 at 2.71 Å) and 1 Y at 2.97 Å", "Ir2": "1 V at 2.37 Å, 4 Sb (2 at 2.68, 1 at 2.72 and 1 at 3.10 Å) and 3 Y (2 at 2.83 and 1 at 2.91 Å)", "Sb1": "4 Ir (2 at 2.68, 1 at 2.69 and 1 at 3.10 Å), 4 Y (1 at 3.11, 1 at 3.18 and 2 at 3.19 Å) and 2 V at 3.16 Å", "Sb2": "4 Ir (1 at 2.60, 2 at 2.71 and 1 at 2.72 Å), 4 V (1 at 3.08, 2 at 3.09 and 1 at 3.21 Å) and 2 Y at 3.17 Å"}, "shortest_distances_of_other_pairs_Å": {"Ir–Ir": 3.98}, "lowest_mixture_of_other_formulas": [{"formula": "YSb", "space_group": "Fm-3m", "share_of_atoms": 0.333, "formation_energy_eV_per_atom": -1.399, "structure_is_from": "the Materials Project"}, {"formula": "IrSb2", "space_group": "P2_1/c", "share_of_atoms": 0.25, "formation_energy_eV_per_atom": -0.434, "structure_is_from": "the Materials Project"}, {"formula": "VIr", "space_group": "Cmmm", "share_of_atoms": 0.25, "formation_energy_eV_per_atom": -0.605, "structure_is_from": "the Materials Project"}, {"formula": "VIr3", "space_group": "P6_3/mmc", "share_of_atoms": 0.167, "formation_energy_eV_per_atom": -0.554, "structure_is_from": "the Materials Project"}], "energy_above_that_mixture_meV_per_atom": 56}, "structure": {"cell": {"a": 4.457, "b": 8.904, "c": 6.285}, "sites": [["Y", "2a", 0, 0.1241, 0], ["V", "2a", 0, 0.6162, 0.0231], ["Ir", "2a", 0, 0.3937, 0.2794], ["Ir", "2a", 0, 0.8394, 0.2274], ["Sb", "2a", 0, 0.1326, 0.4945], ["Sb", "2a", 0, 0.6234, 0.534]], "relaxed_in": "r²SCAN", "before_relaxation": {"source": "a calculated one from the Open Quantum Materials Database", "space_group": "Pmn2_1", "cell": {"a": 4.476, "b": 8.912, "c": 6.303}, "sites": [["Y", "2a", 0, 0.1251, 0], ["V", "2a", 0, 0.6167, 0.0229], ["Ir", "2a", 0, 0.3937, 0.279], ["Ir", "2a", 0, 0.8402, 0.2273], ["Sb", "2a", 0, 0.1312, 0.4935], ["Sb", "2a", 0, 0.6231, 0.5356]]}}, "notes_on_the_results": {"notes": ["With a gap as narrow as this crystal's, r²SCAN can put the wrong valley lowest, as it does in Ge.", "The formation energy is relative to hcp Y (ferromagnetic in r²SCAN, unlike the real metal; the moments lower that metal by about 40 meV per Y atom), bcc V, fcc Ir and rhombohedral Sb.", "The VIr₃ in the mixture lies 19 meV per atom below a measured form, which is in space group Pm-3m (COD 1538096).", "No moments survive from a start with parallel spins.", "The band gap is indirect, from Γ to a point near k = (0.44, 0, 0). The least direct gap lies at Γ. Here k is in the reciprocal axes of the conventional cell.", "Without spin–orbit coupling, a narrow gap in r²SCAN of a compound of Sb, Te, Hg or Tl can be too wide as well as too narrow."]}, "run_times": {"relaxation_and_ground_state": ["The learned potential PET-OMat, first guess at the structure, which DFT may not use (12 atoms): 9 s on 4 vCPUs (AMD EPYC).", "Our DFT code, r²SCAN single point, 4 runs (12 atoms): from 12 s (48 k-points) to 27 s (144 k-points) on 4 vCPUs, summing to 82 s.", "Our DFT code, r²SCAN relaxation (12 atoms, 80 k-points, 6 steps): 25 s on 16 vCPUs (Intel Xeon).", "Our DFT code, r²SCAN single point with band energies (12 atoms, 96 k-points, bands at 126 k-points): 27 s on 16 vCPUs (Intel Xeon).", "Our DFT code, r²SCAN single point with band energies (12 atoms, 96 k-points, bands at 15 k-points): 21 s on 4 vCPUs (Intel Xeon).", "Our DFT code, r²SCAN+SOC single point with band energies (12 atoms, 48 k-points, bands at 14 k-points): 44 s on 16 vCPUs (Intel Xeon).", "Together these used 33 vCPU-minutes."]}}